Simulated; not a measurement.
{"formula": "VPd4Cu", "space_group": "Pmmm", "property": "magnetic ordering temperature, exchange couplings and magnons", "method": {"name": "r²SCAN linear response, with a classical Monte Carlo", "program": "The DFT code and UppASD 6.0.2"}, "notes": ["The spins are turned slightly, with all the electrons free to relax, and the energy is mapped on E = −Σ J e·e over pairs of unit vectors, so a positive J favours parallel spins.", "The Curie–Weiss temperature is much rougher than an ordering temperature, and can have the wrong sign where couplings compete.", "A coupling's neighbours are the number of such pairs that an atom of its first site has, on average.", "The remaining notes are on the crystal's structure and ground state.", "r²SCAN can give a metal moments that are too large, or that the real one lacks, and can choose the wrong order."], "caution": "Some of these results are doubtful; see the notes after them.", "values": {"neel_temperature_K": 312, "mean_field_temperature_K": 551, "curie_weiss_temperature_K": -460, "model_keeps_the_order": true, "magnon_bandwidth_meV": 231, "fastest_magnon_speed_km_per_s": 110, "mean_spins_with_what_they_induce_μB": {"V": 1.44}, "chief_couplings": [{"pair": "V–V", "distance_Å": 2.74, "neighbours": 2, "spins": "opposed", "J_meV": -49.7}, {"pair": "V–V", "distance_Å": 3.81, "neighbours": 2, "spins": "opposed", "J_meV": -8.0}, {"pair": "V–V", "distance_Å": 4.7, "neighbours": 4, "spins": "parallel", "J_meV": 1.2}, {"pair": "V–V", "distance_Å": 5.48, "neighbours": 2, "spins": "parallel", "J_meV": 5.2}, {"pair": "V–V", "distance_Å": 8.13, "neighbours": 2, "spins": "parallel", "J_meV": -3.8}]}, "structure": {"cell": {"a": 2.74, "b": 3.813, "c": 8.132}, "sites": [["V", "1a", 0, 0, 0], ["Pd", "2q", 0, 0, 0.3362], ["Pd", "2t", 0.5, 0.5, 0.1639], ["Cu", "1h", 0.5, 0.5, 0.5]], "relaxed_in": "r²SCAN", "starting_structure": "a calculated one from the Alexandria database"}, "ground_state": {"method": "r²SCAN", "program": "dft", "energy_above_hull_meV_per_atom": 32, "magnetic_order": "antiferromagnetic"}, "notes_on_the_results": {"notes": ["In this calculation it is a metal.", "All of one atom's couplings add up to: V +143 meV. In such a sum each counts as positive where it favours this order. The model fades them out between 12 and 24 Å, and each sum is of the faded ones, though the chief couplings are given whole. In the model, parallel spins lie 131 meV per spin above this order, with the structure held.", "In the model this order is stable against every small turn, so no spiral, canting or other order lies lower.", "In one direction its order has next to no stiffness, since its layers or chains are hardly coupled or since couplings cancel, and a lone layer or chain of such spins never quite orders. So the Monte Carlo's figure is only an estimate: the temperature at which the order spreads across the finite sample that was simulated, or across one of its layers. Whether and where the real crystal orders would depend on its anisotropy and on quantum fluctuations, which are left out.", "The magnons are from linear spin-wave theory without anisotropy. The long waves' speed in the slowest direction couldn't be settled. The higher magnons would be broadened by the electrons' spin flips.", "The response is on a k-mesh of 486 points, with a smearing of 0.1 eV.", "A metal's distant couplings converge slowly. In our test on 142 metals of up to 16 atoms, by the force theorem, a k-mesh 1.5 times as fine, with the couplings faded out by 36 Å, changed the mean-field temperature by a median 1%. It changed those stiffnesses and magnon speeds that we would give as values by a median 3%, and one in ten by over 14%, and it reversed the order's stability against small turns in 9 of the metals."]}, "run_times": {"this_property": ["r²SCAN single point (12 atoms, 96 k-points, spin-polarised, light settings): 14 s on 4 vCPUs (AMD EPYC).", "r²SCAN single point with exchange couplings (12 atoms, 486 k-points, spin-polarised): 16 min on 8 vCPUs (Intel Xeon).", "UppASD, classical Heisenberg Monte Carlo temperature scan with the model's ground state and spin waves (2 spins and 668 couplings per cell, supercells of some thousands of spins): 5.9 min on 2 vCPUs (AMD EPYC).", "Together these used 2.4 vCPU-hours."]}}